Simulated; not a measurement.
{"formula": "Ca5As3F", "space_group": "I4/mcm", "property": "Seebeck coefficient against doping and temperature", "of": {"carriers": "holes"}, "method": {"name": "Boltzmann equation at a constant relaxation time, on HSE06's bands with spin–orbit coupling, as our own script fitted them to its levels and r²SCAN's", "program": "The DFT code and BoltzTraP2 26.3.1", "known_error": "In our only tests with gaps over 1 eV in r²SCAN, on three oxides and TiCoSb, whose gaps reach 2.2 eV, it fell short of all 14 measured coefficients, typically by a third."}, "notes": ["BoltzTraP2 interpolated the bands from 113 k-points that symmetry leaves distinct, and misses further points near the edges by about 2 meV.", "Each mass is that of one parabolic band with as many holes and the same conductivity or Seebeck coefficient.", "The values without an axis are for grains of all orientations side by side.", "While one sign of carrier conducts, the coefficient depends on how the relaxation time changes with energy, and not on its length. The second set of values has scattering in proportion to the density of states, which in doped crystals missed measurements by more, nearly always falling short, and sometimes had the wrong sign.", "Doping only moves the Fermi level in the static crystal's bands, which is crude at 10²¹ per cm³. Phonon drag and polarons are left out, and whether the crystal can be so doped or so heated isn't calculated.", "The remaining notes are on the crystal's structure and ground state.", "The gap in r²SCAN is typically 20 to 30% too narrow, by our tests."], "structure": {"cell": {"a": 8.008, "c": 13.416}, "sites": [["Ca", "4c", 0, 0, 0], ["Ca", "16l", 0.1514, 0.6514, 0.137], ["As", "4a", 0, 0, 0.25], ["As", "8h", 0.3437, 0.8437, 0], ["F", "4b", 0, 0.5, 0.25]], "relaxed_in": "r²SCAN", "starting_structure": "a guess, made by putting other elements into another crystal's structure, and relaxing or resizing it with learned potentials"}, "values": {"net_doping_per_cm3": [1e+18, 1e+19, 1e+20, 1e+21], "seebeck_coefficient_microvolt_per_K": {"300 K": [393, 207, 89, 34], "600 K": [522, 329, 171, 64], "900 K": [605, 409, 229, 86]}, "seebeck_coefficient_with_scattering_by_density_of_states_microvolt_per_K": {"300 K": [323, 140, 25, 13], "600 K": [426, 233, 77, 26], "900 K": [498, 302, 128, 35]}, "seebeck_coefficient_by_axis_microvolt_per_K": {"a": {"300 K": [392, 207, 90, 36], "600 K": [523, 330, 173, 66], "900 K": [608, 412, 232, 88]}, "c": {"300 K": [403, 216, 83, 5], "600 K": [511, 316, 144, 20], "900 K": [571, 374, 188, 48]}}, "conductivity_over_relaxation_time_1e18_per_ohm_m_s": {"300 K": [0.068, 0.64, 4.9, 37], "600 K": [0.054, 0.53, 4.7, 36], "900 K": [0.046, 0.46, 4.3, 33]}, "conductivity_over_relaxation_time_by_axis_1e18_per_ohm_m_s": {"a": {"300 K": [0.094, 0.89, 6.8, 53], "600 K": [0.074, 0.73, 6.4, 51], "900 K": [0.064, 0.64, 6.0, 48]}, "c": {"300 K": [0.016, 0.16, 1.3, 4.5], "600 K": [0.013, 0.13, 1.1, 4.3], "900 K": [0.01, 0.1, 0.88, 4.0]}}, "undoped_seebeck_coefficient_microvolt_per_K": {"900 K": -61}, "undoped_seebeck_coefficient_with_scattering_by_density_of_states_microvolt_per_K": {"900 K": -95}, "undoped_seebeck_coefficient_by_axis_microvolt_per_K": {"a": {"900 K": 118}, "c": {"900 K": -713}}, "undoped_conductivity_over_relaxation_time_1e18_per_ohm_m_s": {"900 K": 0.00067}, "undoped_conductivity_over_relaxation_time_by_axis_1e18_per_ohm_m_s": {"a": {"900 K": 0.00079}, "c": {"900 K": 0.00043}}, "undoped_carriers_of_each_sign_per_cm3": {"900 K": 6900000000000000.0}, "fermi_level_below_the_valence_band_top_eV": {"300 K": [-0.05, 0.02, 0.13, 0.38], "600 K": [-0.17, -0.05, 0.1, 0.37], "900 K": [-0.33, -0.15, 0.05, 0.35]}, "conductivity_mass_in_electron_masses": {"300 K": [0.41, 0.44, 0.57, 0.76], "600 K": [0.52, 0.53, 0.6, 0.79], "900 K": [0.61, 0.61, 0.66, 0.85]}, "seebeck_mass_in_electron_masses": {"300 K": [0.46, 0.48, 0.68, 1.1], "600 K": [0.62, 0.64, 0.8, 1.1], "900 K": [0.79, 0.8, 0.89, 1.0]}, "highest_power_factor_over_relaxation_time_1e10_W_per_m_K2_s": {"300 K": 5.8, "600 K": 18, "900 K": 30}, "doping_at_that_power_factor_per_cm3": {"300 K": 4e+20, "600 K": 4e+20, "900 K": 4e+20}, "seebeck_coefficient_at_that_power_factor_microvolt_per_K": {"300 K": 61, "600 K": 104, "900 K": 137}, "with_a_coefficient_of_at_least_100_microvolt_per_K": {"highest_power_factor_over_relaxation_time_1e10_W_per_m_K2_s": {"300 K": 3.6}, "doping_at_that_power_factor_per_cm3": {"300 K": 7e+19}, "seebeck_coefficient_at_that_power_factor_microvolt_per_K": {"300 K": 100}}, "gap_of_these_bands_eV": 1.43}, "ground_state": {"method": "r²SCAN", "program": "dft", "energy_above_hull_meV_per_atom": 0, "magnetic_order": "none"}, "notes_on_the_results": {"notes": ["The bands are r²SCAN's, corrected by a fit to HSE06's own levels at 46 k-points. Near the edges the fit misses a point that is left out of it by about 12 meV, on average.", "The bands have a gap of 1.43 eV, against a gap of 1.28 eV in r²SCAN with spin–orbit coupling.", "Within 0.3 eV of their top, the valence bands have maxima at Γ (one valley) and at Γ (one valley, 0.15 eV lower).", "The undoped values hang on the gap, and the coefficient above all on the assumption that electrons and holes have the same relaxation time. At 900 K they hold only for a perfect crystal, since a real one's defects can outnumber so few carriers. At 300 and 600 K the gap is too wide for the sums to give them.", "The highest power factor is sought among the dopings of 10¹⁷ to 10²¹ per cm³ that give the coefficient the carriers' own sign, and leave the Fermi level within 0.5 eV of the gap. At 300 K its coefficient is under 100 μV/K in size, so the carriers' own conduction of heat would leave a poor thermoelectric."]}, "run_times": {"this_property": ["r²SCAN+SOC single point with band energies, 7 runs (18 atoms, 3×3×3 k-mesh): from 16 s (bands at 9 k-points) to 71 s (bands at 39 k-points) on 16 vCPUs (Intel Xeon), summing to 4.6 min.", "Gaussian-process model of a hybrid's correction to the bands, 4 runs: 1 to 2 s each on 4 vCPUs (AMD EPYC), summing to 7 s.", "HSE06+SOC single point with band energies, 4 runs (18 atoms, 2×2×2 k-mesh, light settings): from 1.9 min (bands at 9 k-points) to 3.8 min (bands at 12 k-points) on 32 vCPUs (Intel Xeon), summing to 9.9 min.", "BoltzTraP2, band interpolation and Boltzmann transport (18 atoms, 11 bands, 113 irreducible k-points): 5 s on 4 vCPUs (AMD EPYC).", "BoltzTraP2, band interpolation and search for valleys (18 atoms, 11 bands, 113 irreducible k-points): 3 s on 4 vCPUs (AMD EPYC).", "Together these used 6.5 vCPU-hours."]}}